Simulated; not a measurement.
{"formula": "Tl2ZrSe3", "space_group": "P2_1/m", "property": "refractive index and optical absorption", "method": {"name": "r²SCAN+rVV10 by independent particles, moved to HSE06's gap, without excitons, local fields, phonons or spin–orbit coupling", "program": "dft", "known_error": "In our tests on 54 crystals with direct gaps over 1.2 eV, it missed the refractive index measured below the gap by 3% on average, while Abbe numbers were about a quarter too high, and absorption near the edge was often only half the measured."}, "notes": ["If p, d or f levels of Tl form a band edge, spin–orbit coupling mixes them, which can brighten a weak or forbidden transition, though not one that parity forbids, and can shrink the spread between polarisations.", "Coordinates of k are in the reciprocal axes of the conventional cell.", "The remaining notes are on the crystal's structure and ground state.", "Without spin–orbit coupling, a narrow gap in r²SCAN+rVV10 of a compound of Sb, Te, Hg or Tl can be too wide as well as too narrow."], "caution": "Some of these results are doubtful; see the notes after them.", "structure": {"cell": {"a": 8.101, "b": 3.915, "c": 10.643, "beta": 96.83}, "sites": [["Tl", "2e", 0.0659, 0.25, 0.1581], ["Tl", "2e", 0.7487, 0.25, 0.5036], ["Zr", "2e", 0.4085, 0.25, 0.8335], ["Se", "2e", 0.1279, 0.25, 0.6887], ["Se", "2e", 0.4504, 0.25, 0.2912], ["Se", "2e", 0.6946, 0.25, 0.0134]], "relaxed_in": "r²SCAN+rVV10", "starting_structure": "a calculated one from the Materials Cloud three-dimensional crystals database, as copied in the data set Massive Atomic Diversity"}, "values": {"refractive_index_at_long_wavelengths": 3.17, "electronic_permittivity": 10.1, "refractive_index_at_589_nm": 3.83, "refractive_index_at_589_nm_by_polarisation": {"at 3° from c": 3.52, "along b": 3.98, "nearly perpendicular to the bc plane": 4.03}, "birefringence_at_long_wavelengths": 0.132, "birefringence_at_589_nm": 0.509, "abbe_number": null, "onset_of_direct_absorption_at_1_per_μm_eV": 1.33, "onset_above_band_gap_eV": 0.49, "onset_of_direct_absorption_at_10_per_μm_eV": 2.07, "direct_absorption_at_589_nm_per_μm": 13, "efficiency_of_an_ideal_solar_cell_0.5_μm_thick_by_direct_absorption_percent": 19.2}, "ground_state": {"method": "r²SCAN+rVV10", "program": "dft", "energy_above_hull_meV_per_atom": 0, "magnetic_order": "none"}, "notes_on_the_results": {"notes": ["Every transition is moved up by 0.28 eV, which makes the least direct gap 0.87 eV, as in HSE06. The band gap in HSE06 is 0.84 eV, and without phonons nothing is absorbed between the two.", "The transition across r²SCAN+rVV10's least direct gap, at the zone-boundary point k = (0.5, 0, −0.5), is forbidden or nearly so: its Kane energy 2|p|²/m is under 0.01 eV. The first transition at that point whose mean Kane energy is 1 eV or more lies 1.23 eV higher.", "Direct absorption that is under 1 per μm, but can still matter in a thick piece, begins at the least direct gap of 0.87 eV.", "Some polarisation reaches 1 per μm at 1.14 eV, and at 1.96 eV all of them do, a spread of 0.82 eV. The first polarisation lies at 36° from a and the last at 34° from a, 70° apart.", "Up to 8 eV, the mean ε₂, smoothed, has a peak of 14 at 4.5 eV.", "Light of 589 nm lies above the direct gap, so the index there is the real part of a complex one, which we haven't tested and which can change fast with the wavelength. The mean index rises by 0.3243 from 656 to 486 nm, for an Abbe number of 8.7, which doesn't count, since the crystal absorbs at or near those wavelengths.", "Sunlight (AM1.5G) offers 52.4 mA/cm² above the band gap of 0.84 eV, of which a film 500 nm thick on a mirror, with no reflection at its front, absorbs 37.9. With only the radiative loss of a perfect absorber with that gap, a film's efficiency would be 19.2%.", "The onsets share the error of HSE06's gap. In our tests on 27 semiconductors to which it gave under 1 eV, HSE06 missed the measured gap by 0.2 eV on average."]}, "run_times": {"this_property": ["HSE06 single point with band energies (12 atoms, 48 k-points, bands at 5 k-points): 48 s on 16 vCPUs (AMD EPYC).", "r²SCAN+rVV10 single point with independent-particle optics, 2 runs (12 atoms, 100 k-points): 17 s (1 k-point for the optics, 29 empty bands) and 5.4 min (70 empty bands) on 16 vCPUs (AMD EPYC).", "Together these used 1.7 vCPU-hours."]}}